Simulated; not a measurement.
{"formula": "Ba7In2Se6F8", "space_group": "C2/m", "property": "relaxed structure and formation energy", "method": {"name": "r²SCAN", "program": "dft", "known_error": "On oxides and halides in our tests, it missed measured formation enthalpies by 0.07 eV per atom and volumes by 1% on average. Its competing phases and elements may have used one too. Put on one zero, their energies agreed within 0.13 meV per atom in nine of ten, but about one magnetic run in fifty ended in another state."}, "notes": ["The hull is built from a list of measured and predicted phases of these elements, in the same method. Most of those were relaxed by a learned potential and then loosely by DFT, which in a few left the potential's cell as it was.", "A label such as Ba1 counts that element's sites, in the structure's order.", "The formation energy is relative to bcc Ba, tetragonal In, trigonal Se and F₂ molecules.", "Our list of phases has no other structure of this formula, so none was compared.", "The gap in r²SCAN is typically 20 to 30% too narrow, by our tests."], "caution": "Some of these results are doubtful; see the notes after them.", "structure": {"cell": {"a": 24.162, "b": 4.412, "c": 10.941, "beta": 106.85}, "sites": [["Ba", "2a", 0, 0, 0], ["Ba", "4i", 0.1721, 0, 0.24], ["Ba", "4i", 0.3654, 0, 0.0988], ["Ba", "4i", 0.4578, 0, 0.6457], ["In", "4i", 0.1716, 0, 0.624], ["Se", "4i", 0.0674, 0, 0.6336], ["Se", "4i", 0.2383, 0, 0.8496], ["Se", "4i", 0.3113, 0, 0.4994], ["F", "4i", 0.064, 0, 0.2604], ["F", "4i", 0.113, 0, 0.9968], ["F", "4i", 0.3835, 0, 0.836], ["F", "4i", 0.4766, 0, 0.1203]], "relaxed_in": "r²SCAN", "before_relaxation": {"source": "a measured one from the Crystallography Open Database", "space_group": "C2/m", "cell": {"a": 24.007, "b": 4.382, "c": 10.902, "beta": 107.19}, "sites": [["Ba", "2a", 0, 0, 0], ["Ba", "4i", 0.1726, 0, 0.241], ["Ba", "4i", 0.3648, 0, 0.1021], ["Ba", "4i", 0.4576, 0, 0.6434], ["In", "4i", 0.1723, 0, 0.6232], ["Se", "4i", 0.068, 0, 0.6318], ["Se", "4i", 0.2387, 0, 0.8496], ["Se", "4i", 0.3102, 0, 0.4985], ["F", "4i", 0.0648, 0, 0.2634], ["F", "4i", 0.1143, 0, 0.9969], ["F", "4i", 0.3844, 0, 0.8342], ["F", "4i", 0.4764, 0, 0.1221]]}}, "values": {"formation_energy_eV_per_atom": -2.987, "energy_above_hull_meV_per_atom": 0, "cohesive_energy_eV_per_atom": 4.78, "band_gap_eV": 1.7, "gap_is_direct": true, "least_direct_gap_eV": 1.7, "density_g_per_cm3": 5.41, "volume_Å3_per_atom": 24.27, "magnetic_order": "none", "dimensions_of_bonding": 3, "is_polar": false, "nearest_neighbours_Å": {"In–Se": 2.53, "Ba–F": 2.55}, "neighbours": {"Ba1": "8 F (4 at 2.71, 2 at 2.74 and 2 at 2.82 Å) [BaF₈ cube; 4 more F at 3.62 Å]", "Ba2": "4 F (2 at 2.59, 1 at 2.63 and 1 at 2.69 Å) and 5 Se (2 at 3.43, 2 at 3.53 and 1 at 3.72 Å)", "Ba3 and Ba4": "4 F (3 at 2.55 to 2.63 and 1 at 3.03 to 3.12 Å) and 5 Se at 3.43 to 3.67 Å", "In": "4 Se (1 at 2.53, 1 at 2.55 and 2 at 2.68 Å) [InSe₄ tetrahedron]", "Se1": "1 In at 2.55 Å and 6 Ba (2 at 3.48, 2 at 3.65 and 2 at 3.67 Å)", "Se2": "1 In at 2.53 Å and 5 Ba (2 at 3.43, 1 at 3.46 and 2 at 3.50 Å)", "Se3": "2 In at 2.68 Å (111° apart) and 4 Ba (1 at 3.43, 2 at 3.53 and 1 at 3.72 Å)", "F1 and F4": "4 Ba at 2.55 to 2.82 Å", "F2": "4 Ba (2 at 2.56, 1 at 2.63 and 1 at 2.74 Å)", "F3": "4 Ba (2 at 2.59, 1 at 3.03 and 1 at 3.12 Å, the nearest two 117° apart)"}, "lowest_mixture_of_other_formulas": [{"formula": "BaF2", "space_group": "Fm-3m", "share_of_atoms": 0.522, "formation_energy_eV_per_atom": -4.183, "structure_is_from": "the Materials Project"}, {"formula": "Ba2In2Se5", "space_group": "Pbca", "share_of_atoms": 0.391, "formation_energy_eV_per_atom": -1.521, "structure_is_from": "the Materials Project"}, {"formula": "BaSe", "space_group": "Fm-3m", "share_of_atoms": 0.087, "formation_energy_eV_per_atom": -2.389, "structure_is_from": "the Materials Project"}], "energy_above_that_mixture_meV_per_atom": -1}, "measured": ["Measured at 153 K: a = 24.007 Å, b = 4.382 Å, c = 10.902 Å and β = 107.19° (Feng et al., Inorganic Chemistry, 2013; COD 4336314). The relaxed volume is 1.9% larger. In the measured cell, the relaxed fractional coordinates put every atom within 0.05 Å of its measured place.", "Measured: volume 23.82 Å³/atom (153 K, diffraction)."], "notes_on_the_results": {"notes": ["A learned potential took the relaxation's first steps, and DFT finished it. Its relaxation looked for no distortion of lower symmetry, except any that an order of spins or orbitals brings. A separate calculation of its harmonic phonons, in the same method, gave an imaginary mode. That may mean that the crystal would distort at 0 K. These values are for the structure as given.", "Through its 0 to 5 Se and 4 to 8 F, each Ba shares faces with 0 to 6 Ba, edges with 4 to 12 Ba and 0 to 3 In, and corners with 0 to 7 Ba and 0 to 2 In. Through its 4 Se, In shares edges with 7 Ba, and corners with 5 Ba and 2 In (In–Se–In 111°).", "The relaxed crystal is itself among the listed phases, one from the Materials Project, and the Materials Project or the COD lists a sample in its space group.", "No moments survive from a start with parallel spins.", "The band gap is direct, at Γ."]}, "run_times": {"relaxation_and_ground_state": ["r²SCAN single point, 2 runs (23 atoms): 14 s (25 k-points, spin-polarised) and 23 s (80 k-points) on 16 vCPUs (AMD EPYC).", "r²SCAN relaxation (23 atoms, 25 k-points, 7 steps): 17 s on 16 vCPUs (AMD EPYC).", "r²SCAN single point with band energies, 2 runs (23 atoms, 25 k-points): 9 s (bands at 12 k-points) and 20 s (bands at 60 k-points) on 16 vCPUs (AMD EPYC).", "Together these used 22 vCPU-minutes."]}}